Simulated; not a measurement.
{"formula": "Bi2MgO4", "space_group": "C2/m", "property": "point defect", "of": {"defect": "Bi on Mg's site"}, "method": {"name": "HSE06 supercell at one k-point, with the atoms held where r²SCAN left them after a search in PBEsol, and corrected for its size", "program": "VASP 6.6.1, with our DFT code for the band gap and the permittivities, and pydefect 0.10.1 for the correction"}, "notes": ["Charges from +3 to −3 were calculated, in a supercell of 56 atoms whose images lie 9.5 Å apart. There, at one mean-value k-point, away from Γ, VASP relaxed 29 defect structures with PBEsol, and then, with r²SCAN, the best at each charge that the defect held. A relaxation stops, often at its first step in the second functional, once it is predicted to gain under 4 meV more in the first or 8 meV in the second, and that gain is counted. One that runs out of steps may have up to 50 meV left. The size correction (after Kumagai and Oba) uses a static permittivity of 8 to 42 by axis.", "Only the nearest neighbours are listed, so longer bonds may be left out.", "In such a compound of Bi, HSE06's gap may be too wide as well as too narrow, and the levels' depths err with it."], "caution": "The crystal's structure or ground state is in some doubt; see the notes after the results.", "values": {"host_band_gap_eV": 3.23, "stable_charges": null, "transition_levels": [{"charges": "+3/+1", "above_valence_band_eV": 1.27, "below_conduction_band_eV": 1.95}, {"charges": "+1/-3", "above_valence_band_eV": null, "below_conduction_band_eV": null}]}, "structure": {"cell": {"a": 10.306, "b": 3.365, "c": 6.701, "beta": 115.17}, "sites": [["Bi", "4i", 0.2051, 0, 0.2265], ["Mg", "2c", 0, 0, 0.5], ["O", "4i", 0.1679, 0, 0.8056], ["O", "4i", 0.3779, 0, 0.5502]], "relaxed_in": "r²SCAN", "starting_structure": "a calculated one from the Materials Project"}, "ground_state": {"method": "r²SCAN", "program": "our DFT code", "energy_above_hull_meV_per_atom": 49, "magnetic_order": "none"}, "notes_on_the_results": {"notes": ["VASP then ran HSE06 on seven of the defect's structures and on the perfect cell, with the atoms held. Those are the states that were stable in r²SCAN or might become so, and the hybrid hasn't tested any other charge. The valence-band top is the perfect cell's highest level, moved by r²SCAN's step from its k-point to the true top, and the gap of 3.2 eV is HSE06's by our DFT code. These values leave out spin–orbit coupling, which narrows the ground state's gap by 0.08 eV.", "As the Fermi level rises through the gap, the defect's charge seems to go from +3 to +1, then −3. (+3/+1) lies 1.27 eV above the valence-band top and 1.95 eV below the conduction-band bottom. It takes more than one electron at once (negative U), and there the charge +2 lies 0.24 eV higher. (+1/−3) isn't settled: at a charge of 0, its electron might trap itself in so polar a crystal, and no distortion that would trap it was calculated. Whatever that state's energy, the charges +1 and −1 cross 3.10 eV above the valence-band top and 0.13 eV below the conduction-band bottom, so the donor level is at least that deep. The charge of −3 may not be stable at all, since the state at a charge of 0 may lie lower.", "Counting from the valence-band top, the study from r²SCAN's energies, in the same gap, has (+3/+1) at 1.27 eV; (+1/−3) unsettled at 3.02 eV.", "At a charge of +3, it has 6 O at 2.09 to 2.15 Å, where Mg had 6 O at 2.04 to 2.21 Å. At a charge of +1, it has 6 O at 2.29 to 2.38 Å, where Mg had 6 O at 2.04 to 2.21 Å. At a charge of −3, it has 6 O at 2.29 to 2.58 Å, where Mg had 6 O at 2.04 to 2.21 Å, and lies 0.3 Å off the site, and one O atom has moved 1.1 Å off its site.", "These further numbers aren't settled. By HSE06's own states, at +3, +2, +1, 0, −1, −2 and −3, (+1/−3) lies 0.14 eV below the conduction-band bottom, and (+1/0) lies 0.28 eV inside the conduction band. The energy of so spread an electron depends on the cell. At its one k-point, the perfect crystal's lowest empty level lies 0.65 eV above the conduction-band bottom, and the electron gains up to 0.16 eV by exchange with itself.", "The remaining notes are on the crystal's structure and ground state.", "The crystal's relaxation began in space group C2/m with 14 atoms in the primitive cell, and ended within 0.03 Å of a smaller cell in that group.", "Another structure of this formula, one built by analogy with a form of MgSb₂O₄, in space group P4_2/mbc, lies 39 meV per atom below the crystal.", "Without spin–orbit coupling, a wide gap in r²SCAN of an oxide of Bi is typically within about 10% of the measured edge of absorption."], "on_the_method": {"known_error": "This sort of defect wasn't checked systematically, but donors' levels deeper than 0.1 eV were 0.3 eV from measured ones on average, and anion vacancies' 0.5 eV."}}, "run_times": {"this_property": ["Our DFT code, r²SCAN single point, 2 runs (7 atoms): 7 s (108 k-points) and 19 s (450 k-points) on 4 vCPUs.", "Our DFT code, HSE06 single point with band energies (7 atoms, 108 k-points, bands at 3 k-points): 45 s on 16 vCPUs (Intel Xeon).", "Our DFT code, r²SCAN single point with band energies (7 atoms, 225 k-points, bands at 4 k-points): 9 s on 4 vCPUs (Intel Xeon Platinum 8488C).", "Our DFT code, r²SCAN DFPT Γ-point phonons, permittivity and Born charges with their ground state (7 atoms, 108 k-points, further k-points of its own for the field's response): 13 s on 16 vCPUs (AMD EPYC).", "pydefect, finite-size charge corrections, 38 runs: 2 to 3 s each on 4 vCPUs, summing to 88 s.", "Its runs, timed or not, include those on the perfect crystal, and the semilocal search for the defect's structures."]}}